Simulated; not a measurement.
{"formula": "PaSb2", "space_group": "P4/nmm", "property": "magnetic moments under pressure", "method": {"name": "r²SCAN+rVV10, from cells of slightly less and more volume with the shape and atoms relaxed, at 0 K", "program": "dft", "known_error": "In our tests of r²SCAN on three strongly magnetic metals, the net moment's fall with pressure was within 12% of the measured one in two of them, but three times too small in YFe₂, and in 29 crystals whose d ln m/d ln V was 1 or more, another meta-GGA found no magnetic order in half, and typically differed by a factor of two in the rest."}, "notes": ["The values leave out spin–orbit coupling.", "The remaining notes are on the crystal's structure and ground state.", "Few compounds of Pa have been made, so a missing competing phase is likelier than usual.", "A partly filled 5f shell has several states in r²SCAN, and a calculation can end in one that is up to 0.1 eV per atom above the lowest, with another gap and another ranking of the magnetic orders. In our tests, r²SCAN's volumes for metals with moments on uranium, plutonium or americium ran from 6% too small to 15% too large.", "The ground state's moments on protactinium are the spins alone, without the orbital moments that spin–orbit coupling brings. The real moments on protactinium, and their order, may be quite different, and in many such metals they vanish.", "DFT can miss strong correlation in the 5f bands of protactinium, so the real states at the Fermi level may be quite different."], "caution": "Some of these results are doubtful; see the notes after them.", "values": {"log_moment_slope_with_log_volume": 24.6, "hydrostatic_bulk_modulus_GPa": 78.6}, "structure": {"origin_choice": 2, "cell": {"a": 4.309, "c": 8.733}, "sites": [["Pa", "2c", 0.25, 0.25, 0.2754], ["Sb", "2a", 0.75, 0.25, 0], ["Sb", "2c", 0.25, 0.25, 0.6371]], "relaxed_in": "r²SCAN+rVV10", "starting_structure": "a calculated one from the Materials Project"}, "ground_state": {"method": "r²SCAN+rVV10", "program": "dft", "energy_above_hull_meV_per_atom": 0, "magnetic_order": "antiferromagnetic", "kind_of_order_is_decided_in_this_method": false}, "notes_on_the_results": {"notes": ["With 2% less and more volume (steps of 0.02 in ln V), and the shape and atoms relaxed, in the same magnetic order, the pressure changes by +1.71 and −1.43 GPa, which is a bulk modulus of 78.6 GPa. Each 1% of volume changes a by 0.28% and c by 0.43%.", "The integral of the spin density's size, which is 0.15 μB per atom, changes by −54.36% when squeezed and by +43.96% when stretched, so d ln m/d ln V is 24.58.", "Its elastic constants give a hydrostatic bulk modulus of 83.1 GPa instead, so the modulus and any slopes are rough.", "The remaining notes are on the crystal's structure and ground state.", "The magnetic order is undecided, since the lowest states are too close to rank with confidence. Only some starts reach its moments, and DFT often gives such a metal moments that the real one lacks, so this one's may not be real.", "Spin–orbit coupling takes the ground state's density of states at the Fermi level from 0.78 to 1.02 per eV per atom. So large a change may come from a sharp peak, and is then unreliable.", "The moments vanish in a run with spin–orbit coupling, so the magnetic order that is given may exist only without it."]}, "run_times": {"this_property": ["r²SCAN+rVV10 relaxation in a fixed cell, 6 runs (12 atoms, 256 k-points, spin-polarised): from 47 s (1 step) to 93 s (3 steps) on 16 vCPUs (AMD EPYC), summing to 6.5 min."]}}